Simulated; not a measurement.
{"material": "amorphous SiO₂/largely crystalline HfO₂ with an oxide layer of 75% La and 25% P", "family": "dipole layers between amorphous silica and largely crystalline hafnia", "design": {"dopant": "La", "codopant": "P", "share": 25}, "added_cations_1e14_per_cm2": {"La": 5.44, "P": 1.81}, "method": "Learned potentials made this structure. NEP89 quenched the two films, and PET-MAD relaxed them, and then, with every mass set to 25 u, melted the middle of the stack at 5000 K, held it at 3200 K for 4.5 ps, cooled it to 1400 K in 9 ps and then to 100 K, and relaxed it. r²SCAN at 500 eV (PAW, Γ point, dipole correction) then relaxed it for up to 12 steps, towards 0.12 eV/Å. Atoms tagged 0 stayed where the potentials put them, and those tagged 2 moved as one body. The undoped stacks' and crystalline oxides' values were calculated beforehand in the DFT code, with the same PAW files. A threshold shift is the vacuum step of a blank, which is the same stack with a layer of HfO₂, less this stack's. In trials with P alone, no chain of bonds joined the silica to the hafnia in 3 of 16 cells. The shift of such a cell is that of two separate faces with the oxide between them, and not of a bonded gate stack.", "check_against_measurements": "This method missed its check: for six elements, differences between mean shifts were 0.32 V off, where 0.25 was allowed and predicting no change gives 0.44. That supports a large change's direction, and not its size. The other quantities are unchecked. No measured shift was compared for P.", "limits": "There is no silicon channel, gate metal or fixed charge, and the layer was put at the interface by hand. The potentials have no explicit long-range electrostatics. PET-MAD's energies favour large dipoles more than r²SCAN's do, so it probably exaggerates differences between layers. The slab's free faces can set its gap. The melt's height is fixed by an assumed volume for each oxide, which the added thickness mostly repeats.", "note": "This is one small glass. Its step scatters from glass to glass by 0.6 to 1.2 V, depending on the layer, so only the mean of many is a prediction. A state's shares are as the DFT code divides it among the atoms, and another division would give other shares.", "zero_of_the_shifts": "The blank only adds HfO₂ to HfO₂, which should shift nothing, yet its vacuum step lies 0.26 ± 0.05 V from that of the stack with no layer, for an unknown cause. So the zero of these shifts is unsure by about that much, and those from the blank were mostly more negative than the measured ones.", "threshold_shift_of_all_cells_V": {"mean": -0.515, "standard_error": 0.074, "cells": 128, "mean_from_the_stack_with_no_layer": -0.25}, "r2SCAN": {"vacuum_step_hafnia_less_silica_eV": -2.259, "slab_gap_eV": 4.044, "highest_filled_state_shares": {"Si": 0.03, "O": 0.95, "Hf": 0.0, "La": 0.02, "P": 0.0}, "lowest_empty_state_shares": {"Si": 0.0, "O": 0.39, "Hf": 0.6, "La": 0.0, "P": 0.0}, "threshold_shift_V": -0.143, "largest_force_left_eV_per_angstrom": 0.065, "dopants": {"La": {"effective_coordination_number": 5.42, "oxygen_bond_angstrom": 2.429, "share_of_its_oxygens_on_Si": 0.5, "share_of_its_oxygens_on_Hf": 0.46}, "P": {"effective_coordination_number": 3.97, "oxygen_bond_angstrom": 1.54, "share_of_its_oxygens_on_Si": 0.12, "share_of_its_oxygens_on_Hf": 0.38}}, "Si_O_Si_bridges": 41, "oxygens_on_one_Si": 14, "O_O_bonds": 0}, "structure_from_the_learned_potentials": {"cell_angstrom": [10.5, 10.5, 30.0], "elements": "Si O O O O O Si Si Si O O Si O O O O Si O Si O O Si Si O O O Si O O Si O O Si Si O Si O Si O O Si Si Si O O O O O Si O O O O O O O O O Si O O O Si O Si O Si O O O Si O Hf Hf Hf O O O O O O O O O O O O Hf Hf Hf O O Hf Hf Hf O Hf Hf O Hf Hf O O O O O Hf O O O Hf Hf O Hf O O O Hf O Hf O O O O O O O O Hf O O O O O O Hf Hf Hf O Hf O O O O O O O La P O O La La La O O La La O O O O P O O O", "tags": "1110001011101001010110000001010001111000110010010101001010110110100101012222112221122111111211222121212111221111211122122111122222122121222111221111111111111111111111", "positions_angstrom": [[9.369, 5.936, 11.653], [8.883, 5.492, 10.155], [3.512, 7.565, 10.198], [1.648, 9.165, 5.862], [3.771, 7.743, 5.485], [7.476, 1.032, 6.126], [2.664, 1.257, 13.406], [8.667, 5.42, 8.539], [0.485, 3.134, 13.788], [0.986, 9.514, 17.512], [3.577, 1.64, 12.144], [5.131, 8.196, 6.272], [7.571, 9.274, 13.738], [7.151, 5.95, 8.419], [3.136, 3.356, 7.428], [6.891, 3.114, 13.245], [9.757, 3.975, 6.516], [8.662, 4.874, 12.669], [4.71, 3.02, 7.4], [5.94, 0.497, 12.63], [1.668, 4.21, 9.706], [0.182, 9.459, 6.478], [2.316, 7.725, 6.181], [6.136, 0.165, 8.148], [9.752, 8.157, 6.141], [8.655, 4.036, 7.705], [6.038, 0.501, 6.588], [9.672, 9.809, 12.464], [9.465, 2.635, 5.711], [1.468, 4.515, 11.309], [4.958, 1.707, 6.462], [1.26, 6.576, 5.762], [10.224, 6.617, 6.326], [2.91, 8.314, 11.534], [3.617, 0.502, 14.484], [4.609, 0.439, 11.726], [7.49, 4.853, 15.109], [5.891, 5.716, 7.43], [1.317, 1.88, 8.729], [0.708, 3.971, 7.233], [5.915, 1.331, 9.327], [7.222, 4.666, 13.443], [0.189, 0.71, 8.888], [9.818, 6.382, 7.898], [8.998, 7.377, 12.32], [0.458, 9.828, 8.054], [9.933, 0.17, 5.763], [7.223, 1.66, 10.169], [9.016, 1.282, 6.479], [2.03, 2.57, 14.144], [6.062, 6.858, 6.256], [0.0, 0.539, 10.49], [9.345, 1.273, 8.1], [4.539, 5.926, 8.321], [1.461, 8.952, 11.09], [2.402, 7.455, 7.791], [9.85, 8.416, 14.789], [9.585, 5.311, 5.588], [0.567, 10.12, 11.722], [2.868, 4.688, 12.02], [4.741, 8.423, 7.842], [0.487, 5.81, 11.552], [9.011, 8.612, 13.416], [5.104, 2.772, 8.944], [6.255, 5.117, 16.152], [5.697, 9.625, 5.765], [1.774, 3.389, 8.298], [0.591, 3.361, 12.16], [5.662, 4.224, 6.83], [9.7, 2.26, 14.108], [3.788, 7.325, 8.598], [4.801, 0.524, 10.165], [4.424, 4.235, 24.076], [7.924, 9.487, 24.094], [6.173, 1.57, 22.979], [7.924, 0.455, 22.701], [2.647, 7.047, 20.9], [6.102, 1.822, 20.883], [6.175, 8.193, 24.463], [4.425, 2.982, 22.491], [7.927, 8.236, 22.508], [6.064, 5.704, 13.081], [4.455, 7.287, 18.683], [6.171, 5.382, 24.508], [6.17, 0.136, 24.515], [3.904, 9.993, 17.392], [6.461, 4.245, 20.212], [2.699, 5.95, 18.183], [4.268, 8.23, 20.48], [6.102, 5.774, 18.935], [4.95, 9.972, 19.889], [4.424, 0.454, 22.694], [10.103, 5.598, 19.164], [0.801, 2.732, 20.288], [4.423, 9.489, 24.09], [0.923, 0.456, 22.694], [0.923, 4.236, 24.081], [7.912, 2.651, 20.269], [4.426, 8.234, 22.507], [5.456, 8.607, 17.224], [7.922, 4.234, 24.079], [10.31, 3.281, 16.898], [2.673, 0.139, 24.512], [4.316, 2.154, 18.598], [9.683, 1.637, 20.887], [4.858, 4.522, 15.596], [2.675, 6.824, 22.988], [9.67, 2.943, 24.454], [7.839, 1.965, 18.508], [2.732, 7.552, 12.942], [4.666, 3.157, 20.32], [0.885, 8.338, 20.378], [9.676, 8.195, 24.464], [8.04, 7.98, 20.257], [1.379, 4.469, 19.364], [6.106, 7.092, 20.783], [7.924, 5.71, 22.696], [9.673, 1.573, 22.983], [8.176, 6.323, 19.001], [9.675, 6.826, 22.989], [2.675, 5.383, 24.509], [2.458, 9.528, 20.243], [2.874, 7.022, 16.532], [9.609, 9.085, 19.659], [2.756, 2.007, 20.751], [2.675, 2.943, 24.446], [0.919, 2.982, 22.497], [9.675, 0.138, 24.515], [2.674, 1.572, 22.977], [7.923, 2.983, 22.494], [6.128, 6.618, 16.807], [9.673, 5.383, 24.509], [0.925, 5.707, 22.695], [9.811, 6.845, 20.864], [0.924, 8.233, 22.507], [3.434, 0.415, 19.122], [0.924, 9.49, 24.09], [6.174, 6.825, 22.987], [6.172, 2.941, 24.448], [5.942, 10.172, 14.556], [4.213, 4.833, 19.114], [7.023, 8.55, 18.644], [4.425, 5.708, 22.69], [2.674, 8.195, 24.461], [10.436, 5.723, 17.006], [5.992, 1.44, 15.532], [1.089, 7.058, 18.861], [8.098, 2.367, 16.37], [0.753, 0.549, 17.393], [6.968, 9.635, 16.332], [2.092, 4.429, 16.75], [8.139, 1.615, 12.187], [9.023, 8.819, 17.023], [3.895, 5.706, 13.669], [3.92, 9.505, 11.987], [0.524, 4.509, 14.788], [2.425, 8.948, 15.464], [3.979, 2.336, 16.209], [9.518, 3.965, 20.071], [6.665, 4.314, 17.505], [1.756, 1.06, 16.376], [9.772, 0.632, 17.004], [0.578, 4.463, 16.372], [1.421, 0.34, 12.908], [1.148, 1.234, 18.764], [4.808, 8.663, 15.242]]}, "structure_after_r2SCAN": {"cell_angstrom": [10.5, 10.5, 30.0], "elements": "Si O O O O O Si Si Si O O Si O O O O Si O Si O O Si Si O O O Si O O Si O O Si Si O Si O Si O O Si Si Si O O O O O Si O O O O O O O O O Si O O O Si O Si O Si O O O Si O Hf Hf Hf O O O O O O O O O O O O Hf Hf Hf O O Hf Hf Hf O Hf Hf O Hf Hf O O O O O Hf O O O Hf Hf O Hf O O O Hf O Hf O O O O O O O O Hf O O O O O O Hf Hf Hf O Hf O O O O O O O La P O O La La La O O La La O O O O P O O O", "tags": "1110001011101001010110000001010001111000110010010101001010110110100101012222112221122111111211222121212111221111211122122111122222122121222111221111111111111111111111", "positions_angstrom": [[9.36, 5.596, 11.655], [8.905, 5.347, 10.128], [3.503, 7.351, 10.19], [1.648, 9.165, 5.862], [3.771, 7.743, 5.485], [7.476, 1.032, 6.126], [2.586, 0.786, 13.344], [8.667, 5.42, 8.539], [0.448, 2.668, 13.585], [0.776, 8.81, 17.342], [3.516, 1.356, 12.172], [5.131, 8.196, 6.272], [7.588, 9.011, 13.664], [7.151, 5.95, 8.419], [3.136, 3.356, 7.428], [6.928, 2.611, 13.167], [9.757, 3.975, 6.516], [8.722, 4.405, 12.561], [4.71, 3.02, 7.4], [5.853, 0.055, 12.516], [1.733, 4.188, 9.709], [0.182, 9.459, 6.478], [2.316, 7.725, 6.181], [6.136, 0.165, 8.148], [9.752, 8.157, 6.141], [8.655, 4.036, 7.705], [6.038, 0.501, 6.588], [9.618, 9.372, 12.258], [9.465, 2.635, 5.711], [1.518, 4.311, 11.328], [4.958, 1.707, 6.462], [1.26, 6.576, 5.762], [10.224, 6.617, 6.326], [2.781, 8.083, 11.442], [3.531, -0.043, 14.372], [4.528, 0.202, 11.62], [7.524, 4.279, 14.991], [5.891, 5.716, 7.43], [1.317, 1.88, 8.729], [0.708, 3.971, 7.233], [5.868, 1.32, 9.314], [7.288, 4.157, 13.311], [0.189, 0.71, 8.888], [9.818, 6.382, 7.898], [8.852, 6.969, 12.346], [0.458, 9.828, 8.054], [9.933, 0.17, 5.763], [7.184, 1.582, 10.148], [9.016, 1.282, 6.479], [1.918, 2.054, 14.112], [6.062, 6.858, 6.256], [-0.024, 0.401, 10.473], [9.345, 1.273, 8.1], [4.539, 5.926, 8.321], [1.359, 8.658, 10.861], [2.402, 7.455, 7.791], [9.871, 8.035, 14.65], [9.585, 5.311, 5.588], [0.495, 9.799, 11.564], [2.888, 4.499, 12.091], [4.741, 8.423, 7.842], [0.477, 5.541, 11.633], [8.983, 8.261, 13.317], [5.104, 2.772, 8.944], [6.175, 4.432, 15.893], [5.697, 9.625, 5.765], [1.774, 3.389, 8.298], [0.702, 3.028, 12.018], [5.662, 4.224, 6.83], [9.684, 1.738, 13.813], [3.788, 7.325, 8.598], [4.72, 0.495, 10.092], [4.257, 3.37, 23.799], [7.757, 8.623, 23.817], [6.006, 0.706, 22.702], [7.757, -0.409, 22.425], [2.491, 6.221, 20.612], [5.934, 0.974, 20.604], [6.008, 7.328, 24.186], [4.258, 2.117, 22.214], [7.76, 7.372, 22.232], [6.194, 5.262, 12.967], [4.316, 6.479, 18.458], [6.004, 4.518, 24.232], [6.003, -0.728, 24.238], [3.673, 9.149, 17.116], [6.286, 3.4, 19.932], [2.575, 5.274, 17.965], [4.093, 7.444, 20.224], [5.929, 4.947, 18.696], [4.754, 9.167, 19.564], [4.257, -0.41, 22.417], [9.946, 4.79, 18.935], [0.625, 1.948, 20.039], [4.256, 8.624, 23.814], [0.756, -0.409, 22.418], [0.756, 3.372, 23.804], [7.748, 1.801, 19.978], [4.259, 7.37, 22.231], [5.24, 7.826, 16.946], [7.755, 3.37, 23.803], [10.226, 2.59, 16.646], [2.506, -0.726, 24.235], [4.132, 1.322, 18.343], [9.517, 0.799, 20.618], [4.798, 3.922, 15.22], [2.508, 5.96, 22.711], [9.503, 2.078, 24.178], [7.688, 1.206, 18.196], [2.581, 7.361, 12.862], [4.497, 2.314, 20.05], [0.699, 7.554, 20.107], [9.51, 7.331, 24.188], [7.845, 7.136, 19.989], [1.208, 3.703, 19.182], [5.928, 6.257, 20.538], [7.757, 4.846, 22.419], [9.506, 0.709, 22.706], [7.991, 5.472, 18.78], [9.508, 5.961, 22.712], [2.508, 4.519, 24.232], [2.29, 8.721, 20.006], [2.814, 6.376, 16.322], [9.406, 8.27, 19.41], [2.586, 1.168, 20.492], [2.508, 2.079, 24.17], [0.752, 2.118, 22.22], [9.508, -0.726, 24.239], [2.507, 0.707, 22.701], [7.756, 2.118, 22.217], [6.008, 5.901, 16.568], [9.506, 4.519, 24.232], [0.758, 4.843, 22.418], [9.662, 6.03, 20.604], [0.757, 7.369, 22.23], [3.219, -0.41, 18.811], [0.756, 8.625, 23.813], [6.007, 5.961, 22.711], [6.005, 2.076, 24.171], [5.769, 9.628, 14.402], [4.041, 4.002, 18.82], [6.836, 7.724, 18.408], [4.258, 4.843, 22.414], [2.507, 7.331, 24.184], [10.228, 5.024, 16.821], [5.866, 0.85, 15.392], [0.922, 6.305, 18.6], [8.002, 1.735, 16.065], [0.574, -0.162, 17.145], [6.715, 8.953, 16.165], [1.946, 3.797, 16.558], [8.072, 1.046, 12.076], [8.798, 8.172, 16.842], [4.064, 5.593, 13.587], [3.777, 9.298, 11.801], [0.374, 3.997, 14.608], [2.194, 8.354, 15.218], [3.888, 1.856, 16.04], [9.336, 3.136, 19.801], [6.427, 3.519, 17.211], [1.613, 0.301, 16.146], [9.611, -0.045, 16.716], [0.437, 3.824, 16.164], [1.359, -0.113, 12.8], [0.952, 0.529, 18.504], [4.685, 7.968, 14.913]]}, "run_times": ["melt and quench of 2 cells with the learned potential PET-MAD, 64 runs (166 atoms): 2,518 to 6,995 s each on 4 vCPUs (AMD EPYC, Intel Xeon).", "r²SCAN relaxation, 128 runs (166 atoms): 120 to 967 s each on 16 vCPUs (AMD EPYC, Intel Xeon).", "HSE06 single point, 4 runs (166 atoms): 465 to 1,938 s each on 16 vCPUs (AMD EPYC, Intel Xeon)."]}